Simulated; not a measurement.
{"material": "amorphous Al₄₆Lu₃₈Hf₁₆ oxide", "nominal_atomic_percent": {"Al": 17.83, "Hf": 6.2, "Lu": 14.73, "O": 61.24}, "how_its_cells_were_made": "The learned potential PET-MAD-S 1.6 cooled 6 melts of about 98 atoms (starting temperature 3400 to 4100 K) at 75 to 90 K/ps, with its pressure corrected to DFT's, to 45% of their starting temperature, and then to 300 K in a few ps. VASP, in r²SCAN+rVV10 without spin, then relaxed each glass's atoms and volume at 0 K. Springs kept the hot anions from pairing. So fast a quench leaves more disorder than a real glass has, and the composition may really crystallise or unmix.", "cells": 6, "density": {"method": "The volume that VASP's r²SCAN+rVV10 gave after the learned potential's quench.", "known_error": "It was 4% from the measured density (root mean square) in 45 oxide glasses and dense films.", "g_per_cm3": 6.77}, "thermal_conductivity": {"method": "Calculated by the harmonic theory of Allen and Feldman, in r²SCAN+rVV10 without spin, by our plane-wave PAW DFT code. That relaxed each cell's atoms again at its volume, to 0.003 eV/Å, and found its force constants by perturbation theory, at 500 eV and Γ. They were interpolated to 4×4×4 wavevectors, with the long-ranged forces of the Born charges. A mode's diffusivity sums its couplings to the others by the heat flux, and we gave that sum's delta function a Gaussian's standard deviation of 1.2 to 1.3 meV, which is four spacings of the lower half of the modes. The modes have Bose–Einstein statistics, and the structure is frozen at every temperature. Anharmonicity, the long free paths of sound waves, any electrons' heat and a film's interfaces are left out.", "known_error": "It usually reads low, and it failed its check on films. For about 55 bulk oxide glasses at room temperature, it gave a median 0.8 of the measured value, and 0.65 to 1.1 for eight in ten. About a quarter of those were measured as diffusivities, which we multiplied by our own heat capacities. For 19 oxide and nitride films the median was 0.8 too, but that range was 0.5 to 1.6, and it predicted the changes between one laboratory's films no better than assuming none. In–Zn and In–Ga–Zn oxides read 0.45 to 0.75, and no oxide of Hf or Zr could be checked. Other temperatures are nearly unchecked, and the cold values can be much lower still, as Si₃N₄'s was at 100 K.", "numerical_tests": "In tests on three to fourteen oxide cells each, other k-points, a higher cutoff or HSE06 moved the value at 300 K by under 2%. Twice the atoms moved Al₂O₃'s by 2%, and SiO₂'s by −1 ± 8%. VASP's force constants, with our own sum, agreed within 3% in two cells.", "at_300_k_w_per_m_k": 0.744, "its_standard_error_over_the_cells": 0.02, "by_cell_at_300_k_w_per_m_k": {"1": 0.814, "2": 0.765, "3": 0.705, "4": 0.713, "5": 0.686, "6": 0.779}, "thermal_diffusivity_at_300_k_mm2_per_s": 0.313, "by_temperature_w_per_m_k": {"100 K": 0.346, "150 K": 0.488, "200 K": 0.599, "250 K": 0.682, "300 K": 0.744, "400 K": 0.823, "500 K": 0.868, "600 K": 0.896}}, "minimum_thermal_conductivity": {"method": "Cahill and Pohl's formula, for comparison, with the speeds of sound from Voigt's averages of VASP's r²SCAN+rVV10 elastic constants. For those a learned potential proposed how the ions follow a strain.", "known_error": "For about 75 oxides and nitrides, the value at 300 K was a median 1.0 times the measured one, and 0.7 to 1.6 for eight in ten. Such cells' Young's moduli average about a fifth under the measured ones, so the speeds are probably a tenth low.", "longitudinal_and_transverse_speeds_km_per_s": [5.08, 2.74], "at_300_k_w_per_m_k": 0.97, "at_high_temperature_w_per_m_k": 1.1}, "thermodynamics": {"method": "Our harmonic sums over the same r²SCAN+rVV10 modes of our DFT code, at constant volume.", "known_error": "They weren't checked against measurements. They leave out anharmonicity, expansion, the glass transition and the configurational entropy.", "heat_capacity_j_per_g_k": {"100 K": 0.141, "150 K": 0.212, "200 K": 0.271, "250 K": 0.316, "300 K": 0.351, "400 K": 0.397, "500 K": 0.424, "600 K": 0.441}, "vibrational_entropy_at_300_k_j_per_k_and_mole_of_atoms": 18.8, "zero_point_energy_mev_per_atom": 74.2}, "vibrations": {"method": "Our sums over the same harmonic r²SCAN+rVV10 modes and Allen–Feldman diffusivities of our DFT code, with the cells pooled. A participation ratio is 1 where all atoms share a mode's energy equally.", "known_error": "They weren't checked against measurements. In four cells of various glasses, VASP's wavenumbers agreed within about 5 cm⁻¹ (root mean square). So small a cell describes the lowest band poorly, and overstates a localised mode's participation ratio.", "columns": ["per cent of the modes", "their mean diffusivity in mm²/s", "per cent of the conductivity at 300 K", "their mean participation ratio at Γ", "per cent of the infrared intensity at Γ, by the Born charges of every cell"], "by_wavenumber_per_cm": {"0 to 100": [9.6, 0.486, 20.4, 0.18, 1.0], "100 to 200": [16.4, 0.317, 22.0, 0.27, 4.9], "200 to 300": [13.7, 0.294, 15.7, 0.39, 10.8], "300 to 400": [13.9, 0.298, 14.5, 0.39, 14.6], "400 to 500": [13.4, 0.292, 11.9, 0.36, 17.3], "500 to 600": [10.4, 0.264, 7.1, 0.3, 16.9], "600 to 700": [8.6, 0.234, 4.2, 0.24, 12.9], "700 to 800": [7.6, 0.207, 2.6, 0.2, 12.2], "800 to 900": [5.4, 0.196, 1.4, 0.14, 7.7], "900 to 1000": [1.0, 0.151, 0.2, 0.05, 1.6], "1000 to 1100": [0.1, 0.023, 0.0, 0.02, 0.2]}}, "dielectric_response": {"method": "Perturbation theory in r²SCAN+rVV10 by our DFT code, on a shifted 2×2×2 mesh, with the ions' part from the harmonic modes at Γ. One soft mode can dominate that part in a cell, so these are medians over every cell.", "known_error": "These weren't themselves checked against measurements. In 356 oxide cells both constants were a median 2% above those of a method in VASP, whose static constant erred by about 25% against measured oxides. That one was 1.6 to 1.8 times too high for five of nine films with much La or Zr, and only 0.4 to 0.6 of the four highest measured constants, those of Nb₂O₅, SrTa₂O₆, LaLuO₃ and a bismuth borate.", "electronic_dielectric_constant": 3.48, "static_dielectric_constant": 13.0, "mean_born_charges_e": {"Al": 2.78, "Hf": 4.58, "Lu": 3.56, "O": -2.14}}, "run_times": ["r²SCAN+rVV10 relaxation, perturbation theory with a field and Allen–Feldman sums in our DFT code, 6 runs (98 atoms): 477 to 706 s each on 16 vCPUs (AMD EPYC)."]}